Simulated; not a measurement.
{"formula": "Ag3SnF7", "space_group": "Cm", "property": "orbital make-up of the electronic states", "method": {"name": "r²SCAN, with Löwdin's projections of the states", "program": "our DFT code", "known_error": "In our tests on 61 crystals, our DFT code and VASP agreed within 0.05 eV on a centre and 1 point on a share nine times in ten, but another choice of orbitals often changes a share by 10 to 60% of itself, and typically moves a centre by 0.1 eV, or by 0.3 for an early metal's d and 0.7 for a metal's p."}, "notes": ["Our DFT code projects the states on free atoms' orbitals, made orthogonal by Löwdin's method, and our own script averages over energy, so counts and shares are approximate.", "A shell's centre is the mean energy of the middle 80% of its filled states, over all its element's atoms, and its marks are the means around their 10% and 90% points. Its count includes its share of the bonds, so a formally empty shell has one too.", "What a shell has below the lowest energy that is counted, as in the 2s bands of N, O and F, is left out, so its count can be short.", "Energies are from the valence-band top, and states are counted down to −12 eV, or −17 for Sn 5s. A shell may have gaps between its marks, so its centre is a mean and needn't be a level. Weight in a distant band can pull a mark far out, and the centre too.", "The shares of the highest filled and the lowest empty state are means over any states that are degenerate with them. Those within 0.3 eV can differ, since a flatter band nearby can outweigh that state.", "These states are calculated without spin–orbit coupling, which would split Sn 5p.", "The remaining notes are on the crystal's structure and ground state.", "r²SCAN puts Cu's and Ag's filled d levels too high, so such a compound's gap is typically 1 to 2 eV too narrow, and can close.", "With spin–orbit coupling a gap in r²SCAN is usually too narrow, so it needn't be nearer the real one than the gap without."], "caution": "Some of these results are doubtful; see the notes after them.", "structure": {"cell": {"a": 7.939, "b": 7.881, "c": 5.92, "beta": 121.99}, "sites": [["Ag", "2a", 0, 0, 0], ["Ag", "4b", 0.0093, 0.2472, 0.3947], ["Sn", "2a", 0.4781, 0, 0.8682], ["F", "2a", 0.2142, 0, 0.4928], ["F", "2a", 0.3209, 0, 0.038], ["F", "2a", 0.637, 0, 0.6998], ["F", "4b", 0.178, 0.3436, 0.1707], ["F", "4b", 0.4046, 0.2462, 0.734]], "relaxed_in": "r²SCAN", "starting_structure": "a calculated one from the Alexandria database"}, "values": {"filled_shells": {"Ag 4d": {"electrons_per_atom": 9.9, "centre_eV": -0.76, "lower_mark_eV": -2.5, "upper_mark_eV": -0.2}, "Sn 5s": {"electrons_per_atom": 0.6, "centre_eV": -7.75, "lower_mark_eV": -7.9, "upper_mark_eV": -6.7}, "Sn 5p": {"electrons_per_atom": 0.7, "centre_eV": -5.47, "lower_mark_eV": -5.9, "upper_mark_eV": -3.2}, "F 2p": {"electrons_per_atom": 5.6, "centre_eV": -3.91, "lower_mark_eV": -5.7, "upper_mark_eV": -1.9}}, "shares_within_0.3_eV_of_the_valence_band_top_percent": {"Ag 4d": 83, "F 2p": 16, "the rest": 1}, "shares_within_0.3_eV_of_the_conduction_band_bottom_percent": {"Sn 5s": 13, "F 2p": 5, "Ag 4d": 3, "the rest": 79}, "shares_of_the_highest_filled_state_percent": {"Ag 4d": 80, "F 2p": 19}, "shares_of_the_lowest_empty_state_percent": {"Sn 5s": 13, "Ag 4d": 3, "F 2p": 3, "the rest": 81}}, "ground_state": {"method": "r²SCAN", "program": "our DFT code", "energy_above_hull_meV_per_atom": 30, "magnetic_order": "none"}, "notes_on_the_results": {"notes": ["The rest of the states lies in shells that aren't named, such as most elements' outer s, or in no orbital, as between the atoms. At the conduction-band bottom it is so large that the named shells are a poor description. Most metals' empty p shells aren't projected on, so their neighbours' counts and shares take in part of that weight."]}, "run_times": {"this_property": ["Our DFT code, r²SCAN single point with density of states (11 atoms, 5×5×5 k-mesh, 11×11×11 k-mesh for the density of states): 39 s on 16 vCPUs (AMD EPYC)."]}}